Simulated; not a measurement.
{"title": "HF splitting its H–F bond, from starts over HfF₄ and O, on amorphous HfO₂ with 6.7 F per nm², at site 2", "sort": "a cation's further halogenation", "process": "chemical etching, by neutral molecules or atoms in a vacuum, with no ions, light or solvent", "equation": "*HfF₄ + HF(g) → *HfF₄–F + H (on 1 O), where F98 is shared with Hf79", "notation": "A star marks an atom that is bound to the rest of the solid, a dot a dangling bond, and (g) one molecule or atom in the gas. A cation is written with every halogen that touches it, shared ones included, and without its other anions, so that isn't its valence.", "surface": "amorphous HfO₂ with 6.7 F per nm². The values are those of this slab's site 2 alone, and a glass's other sites can differ widely, even with the same formula.", "molecules": ["HF, hydrogen fluoride"], "series": [{"series": "A molecule parts over two of the surface's atoms (the proton's relay: none; the surface: amorphous HfO₂ with 6.7 F per nm²; the site: 2; the cation's halogens: F₄; the atoms to which its halves are drawn: Hf and O)", "what_changes": "the etchant", "here": "HF"}, {"series": "A molecule parts over two of the surface's atoms (the etchant: HF; the surface: amorphous HfO₂ with 6.7 F per nm²; the site: 2; the cation's halogens: F₄; the atoms to which its halves are drawn: Hf and O)", "what_changes": "the proton's relay", "here": "none"}, {"series": "A molecule parts over two of the surface's atoms (the etchant: HF; the proton's relay: none; the cation's halogens: F₄; the atoms to which its halves are drawn: a cation and O)", "what_changes": "the surface and its site", "here": "amorphous HfO₂ with 6.7 F per nm²; site 2, Hf and O"}], "method": {"slab": "The slab was cut from a glass that the learned potential PET-MAD-S 1.6 quenched from the melt, and that r²SCAN+rVV10 relaxed to zero stress. Its lower part is held, and carries three split water molecules. That potential placed the water, and annealed the slab, and r²SCAN+rVV10 then chose among several forms. The top's F atoms took the places of the hydroxyls from four split water molecules. For this record DFT relaxed all but the 49 held atoms of the slab's 97 (Hf₂₈H₆O₅₅F₈), in a periodic cell of 11.05 by 10.82 Å at 92° (1.19 nm²) that is 25 Å high.", "dft": "Plane-wave PAW DFT, with a cutoff of 570 eV (around which the plane waves fade out), the Γ point alone, Gaussian smearing of 0.01 eV and a dipole correction. Each gas is one molecule in a box, at the same cutoff. Structures were converged on r²SCAN+rVV10's own forces, to 0.03 eV/Å unless a doubt says otherwise, by our optimiser, in which a learned potential only chooses the next point. Each energy is then a single point with a search for lower electronic states, magnetic ones included. The values in HSE06-D3(BJ), rev-vdW-DF2, RPBE and ωB97M-V are such single points on r²SCAN+rVV10's structures, and not those methods' own minima or saddles. RPBE has no dispersion term, so can put a state that dispersion binds, as it does a large adsorbed molecule, far too high.", "search": "Paths were searched with the potential PET-MAD (PET-MAD-S 1.6, learned from r²SCAN without spin), with D3(BJ) added. From 4 choices of reacting atoms it relaxed 109 poses with the bonds half made, tried to climb from 12 of them to saddles, and drove the bonds from 10 other starts, and found 11 paths, repeats included. The choices were of these sorts: over two bonded atoms; over two atoms that aren't bonded. 5 of the lowest paths were then tried in DFT. The record gives one that runs downhill from the gas if there is one, and otherwise the lowest, preferring those without side reactions. Each saddle has a negative curvature in DFT, and was followed down on both sides. A lower path, or another reaction altogether, may exist. Any barrier between the gas and the path's start wasn't searched for in DFT. Beside those counts, a second search from 25 new starts, with another learned potential, offered DFT two further paths.", "zero_point_terms": "They are harmonic, from the vibrations of 7 atoms at and around the reacting bonds, with all the others held.", "warnings": "The optimiser's points go through the program's interface for dynamics, which can warn of a trajectory's energy whenever the search jumps to an unrelated structure. A real change of electronic state at a given structure shows against its single point, and is then listed as a doubt."}, "known_errors": ["This sort of step hasn't been checked against measurements. Where 17 saddles from the same search were set against experiments, mostly for small molecules on silicon and metals, r²SCAN+rVV10's energy from the gas was off by 0.38 eV on average (70% of their mean size), and too low in 16.", "In a random 44 steps with a whole barrier, a harder search from another seed moved that by a mean 0.04 eV (3%), and lowered no highest saddle by over 0.05 eV, but in two it found only a barrier 0.3 or 0.5 eV (5 or 48%) higher. Of eight with a partial or stray path, it lowered one by 1.05 eV (75% of those barriers' mean). Of 11 with no barrier, it gave a saddle in one. ", "Energies are electronic ones, extrapolated to no smearing, with no zero-point, thermal or entropy terms and no spin–orbit coupling. They hold for this slab and coverage, and the slab's size wasn't varied for this case."], "doubts": ["This is one patch of 1.2 nm² of one glass, whose sites differ from each other and from other patches'.", "Some of these results are doubtful; see the notes after them."], "reacting_bonds": {"mechanism_searched": "The molecule's F goes to Hf. Its H is drawn towards O, but may end elsewhere.", "site_and_mechanism": "over two atoms that aren't bonded", "bonds_to_form": ["Hf74–F98"], "bonds_to_break": ["F98–H99"], "pairs_that_the_search_drew_together": ["O75–H99"]}, "outcome": "One saddle was found on the path. The reacting atom loses a halogen on the way, so the path doesn't end in the named product.", "values": [{"quantity": "barrier, for a later part of the step, on a path to another product", "definition": "The energy of the saddle less that of the adsorbed complex. The path itself starts 0.09 eV above the latter, and no barrier between those two was calculated.", "eV": {"r²SCAN+rVV10": 0.31, "HSE06-D3(BJ)": 0.38, "rev-vdW-DF2": 0.39, "RPBE": 0.48, "ωB97M-V": 0.26}, "agreement": "The slab's 4 methods with dispersion span 0.13 eV, or 42% of r²SCAN+rVV10's value.", "zero_point_term_to_add_eV": {"r²SCAN+rVV10": 0.05}}, {"quantity": "saddle's energy from the gas, for a later part of the step, on a path to another product", "definition": "The energy of the saddle less that of the reactants apart. It's negative where the saddle lies below the gas's level.", "eV": {"r²SCAN+rVV10": -0.85, "HSE06-D3(BJ)": -0.69, "rev-vdW-DF2": -0.6, "RPBE": -0.16, "ωB97M-V": -0.77}, "agreement": "The slab's 4 methods with dispersion agree on the sign, and span 0.25 eV, or 29% of r²SCAN+rVV10's value. RPBE, without dispersion, has the same sign as r²SCAN+rVV10.", "zero_point_term_to_add_eV": {"r²SCAN+rVV10": 0.11}}, {"quantity": "reverse barrier, for a part of the step, with further reactions", "definition": "The energy of the saddle less that of the path's end. It isn't that of the equation as written, since other bonds have changed too (in the path's end, Hf74–F95 parted).", "eV": {"r²SCAN+rVV10": 0.15, "HSE06-D3(BJ)": 0.09, "rev-vdW-DF2": 0.09, "RPBE": 0.0, "ωB97M-V": 0.19}, "agreement": "The slab's 4 methods with dispersion span 0.10 eV, or 67% of r²SCAN+rVV10's value.", "zero_point_term_to_add_eV": {"r²SCAN+rVV10": 0.0}}, {"quantity": "adsorption energy", "definition": "The energy of the adsorbed complex less that of the reactants apart. It's negative where the gas binds, before it reacts. Only places near the reacting sites were searched.", "eV": {"r²SCAN+rVV10": -1.16, "HSE06-D3(BJ)": -1.06, "rev-vdW-DF2": -0.98, "RPBE": -0.64, "ωB97M-V": -1.03}, "agreement": "The slab's 4 methods with dispersion agree on the sign, and span 0.18 eV, or 16% of r²SCAN+rVV10's value. RPBE, without dispersion, has the same sign as r²SCAN+rVV10.", "zero_point_term_to_add_eV": {"r²SCAN+rVV10": 0.07}}, {"quantity": "reaction energy, with further reactions", "definition": "The energy of the path's end less that of the reactants apart. It's negative where the step releases energy. The product is the minimum in which this path ends, and may not be the lowest. It isn't that of the equation as written, since other bonds have changed too (in the path's end, Hf74–F95 parted).", "eV": {"r²SCAN+rVV10": -1.0, "HSE06-D3(BJ)": -0.78, "rev-vdW-DF2": -0.69, "RPBE": -0.16, "ωB97M-V": -0.96}, "agreement": "The slab's 4 methods with dispersion agree on the sign, and span 0.31 eV, or 31% of r²SCAN+rVV10's value. RPBE, without dispersion, has the same sign as r²SCAN+rVV10.", "zero_point_term_to_add_eV": {"r²SCAN+rVV10": 0.12}}], "notes": ["No rate is given, since the barrier or the vibrations that were calculated don't support one."], "states": {"about": "All of these are r²SCAN+rVV10's, unless a key names another method. An atom's number is its place in the cell, and a bonded neighbour is any atom within about 1.3 times the sum of the covalent radii, which at a saddle can be a mere contact. Energies count from the surface before the step, with any arriving gas far away. An imaginary wavenumber is from DFT's curvature along a direction that the optimiser's model gave, so its size is a lower limit. Stiff vibrations are the harmonic ones above 1300 cm⁻¹, of the atoms around the reacting bonds alone. A slab's gap and edges are those of the whole thin slab at its k-points, surface states and underside included, so they aren't the material's own. Where a molecule has no bound empty level, its LUMO is a state of its box. The dipole is the whole cell's, and is positive where its positive end is on top.", "in_order": [{"state": "the surface before the step", "is": "a minimum", "bonded_neighbours_Å": {"Hf74": "O51 1.96, O66 2.03, O58 2.03, F82 2.16, F72 2.18, F95 2.25, F77 2.43", "O75": "Hf60 2.12, Hf64 2.15, Hf79 2.16"}, "bader_charges_e": {"Hf74": 2.78, "O75": -1.34}, "gap_eV": {"r²SCAN+rVV10": 4.34, "HSE06-D3(BJ)": 5.45}, "band_edges_from_the_vacuum_eV": {"r²SCAN+rVV10": {"highest_filled": -7.09, "lowest_empty": -2.74}, "HSE06-D3(BJ)": {"highest_filled": -7.78, "lowest_empty": -2.33}}, "dipole_e_Å": -0.4}, {"state": "the arriving gas", "is": "a molecule of HF", "lengths_Å": {"F98–H99": 0.92}, "stiff_vibrations_per_cm": [4095], "bonded_neighbours_Å": {"F98": "H99 0.92", "H99": "F98 0.92"}, "bader_charges_e": {"F98": -0.72, "H99": 0.72}, "homo_lumo_gap_eV": {"r²SCAN+rVV10": 9.73, "HSE06-D3(BJ)": 10.74}}, {"state": "the adsorbed complex", "is": "a minimum off the path, the lowest that was found with the gas whole, which may lie at another site", "energy_eV": -1.16, "lengths_Å": {"F98–H99": 1.03, "F98–Hf74": 2.18, "H99–F77": 1.29}, "stiff_vibrations_per_cm": [2239], "bonded_neighbours_Å": {"Hf74": "O51 1.97, O58 2.04, O66 2.05, F98 2.18, F72 2.19, F82 2.19, F95 2.21", "F77": "Hf73 2.04", "F98": "H99 1.03, Hf74 2.18", "H99": "F98 1.03"}, "bader_charges_e": {"Hf74": 2.79, "F77": -0.76, "F98": -0.76, "H99": 0.75, "sum over the atoms from the gas": -0.01}, "gap_eV": {"r²SCAN+rVV10": 4.37, "HSE06-D3(BJ)": 5.48}, "dipole_e_Å": -0.51, "other_bonds_since_the_reactants": "Hf74–F77 parted"}, {"state": "the path's start", "is": "a minimum", "energy_eV": -1.07, "lengths_Å": {"Hf74–F98": 4.16, "F98–H99": 1.68, "O75–H99": 0.98}, "other_bonds_since_the_reactants": "Hf55–F95 and Hf79–F98 formed, and Hf74–F95 parted"}, {"state": "the saddle", "is": "a saddle", "energy_eV": -0.85, "lengths_Å": {"Hf74–F98": 2.89, "F98–H99": 1.51, "O75–H99": 0.98}, "angles_deg": {"H99–F98–Hf74": 87}, "imaginary_wavenumber_per_cm": 80, "stiff_vibrations_per_cm": [3311], "bonded_neighbours_Å": {"Hf74": "O51 1.96, O66 1.98, O58 2.03, F72 2.11, F82 2.13, F77 2.38", "O75": "H99 0.98, Hf64 2.10, Hf60 2.10", "F98": "Hf79 2.02", "H99": "O75 0.98"}, "bader_charges_e": {"Hf74": 2.77, "O75": -1.35, "F98": -0.75, "H99": 0.67, "sum over the atoms from the gas": -0.09}, "gap_eV": {"r²SCAN+rVV10": 4.4, "HSE06-D3(BJ)": 5.52}, "dipole_e_Å": -0.65, "other_bonds_since_the_reactants": "Hf55–F95 and Hf79–F98 formed, and Hf74–F95 and O75–Hf79 parted"}, {"state": "the path's end", "is": "a minimum", "energy_eV": -1.0, "lengths_Å": {"Hf74–F98": 2.17, "F98–H99": 1.91, "O75–H99": 0.97}, "stiff_vibrations_per_cm": [3731], "bonded_neighbours_Å": {"Hf74": "O51 1.99, O58 2.01, O66 2.04, F72 2.16, F98 2.17, F82 2.23, F77 2.36", "O75": "H99 0.97, Hf60 2.16, Hf64 2.21, Hf79 2.72", "F98": "Hf79 2.17, Hf74 2.17", "H99": "O75 0.97"}, "bader_charges_e": {"Hf74": 2.79, "O75": -1.33, "F98": -0.77, "H99": 0.62, "sum over the atoms from the gas": -0.15}, "gap_eV": {"r²SCAN+rVV10": 4.43, "HSE06-D3(BJ)": 5.55}, "dipole_e_Å": -0.56, "other_bonds_since_the_reactants": "Hf55–F95 and Hf79–F98 formed, and Hf74–F95 and O75–Hf79 parted"}]}, "structures": {"about": "Positions in Å of the reacting groups and the atoms that hold them, with the vacuum along +z. The minima and saddles are r²SCAN+rVV10's. The slab is periodic in its plane, so two bonded atoms may be printed a cell apart.", "the path's start": "O51 3.74 2.69 14.85; O58 4.50 0.01 14.54; Hf60 -0.33 1.08 13.97; Hf64 2.59 -0.83 14.68; O66 6.45 1.83 14.93; F72 5.21 3.15 17.10; Hf74 4.80 1.46 15.93; O75 1.51 1.03 15.12; F77 6.49 0.09 16.71; Hf79 1.89 3.50 15.32; F82 3.36 0.11 16.66; F98 0.90 2.61 16.81; H99 1.31 1.16 16.07", "the saddle": "O51 3.73 2.74 14.73; O58 4.46 0.10 14.51; Hf60 -0.33 1.09 14.03; Hf64 2.58 -0.81 14.68; O66 6.43 1.89 14.99; F72 5.01 3.31 17.04; Hf74 4.72 1.53 15.92; O75 1.40 0.84 15.20; F77 6.45 0.11 16.70; Hf79 2.01 3.68 15.37; F82 3.41 0.01 16.62; F98 2.12 2.36 16.90; H99 1.55 1.20 16.11", "the path's end": "O51 3.78 2.75 14.62; O58 4.43 0.13 14.49; Hf60 -0.34 1.09 14.03; Hf64 2.58 -0.84 14.67; O66 6.40 1.90 14.99; F72 5.12 3.38 16.92; Hf74 4.63 1.52 15.93; O75 1.43 0.96 15.24; F77 6.37 0.13 16.69; Hf79 2.05 3.60 15.36; F82 3.39 -0.22 16.56; F98 2.79 2.20 16.84; H99 1.46 0.97 16.21"}, "notes_on_the_results": {"doubts": ["At the path's start F98–H99 parted already. No saddle was located for that, and one may lie higher.", "By the path's end, Hf74–F95 parted too. The search didn't ask for that, and the energies include it.", "One of the potential's lowest adsorbed complexes reacted as DFT relaxed it, by this step or another, so there may be a way with no barrier.", "By the path's start F95 has already moved by over 1 Å, with Hf55–F95 formed, and Hf74–F95 parted. No saddle was located for that, and one may lie higher."]}, "run_times": ["search for the step's paths with the learned potential PET-MAD and D3(BJ) (99 atoms): 2,574 s on 16 vCPUs (AMD EPYC).", "starts for a second search with the learned potential PET-MAD and D3(BJ) (99 atoms): 419 s on 8 vCPUs (AMD EPYC).", "searches for saddles and their ends with a learned potential, and not DFT (99 atoms): 26 s on one shared H100.", "single points on a second search's paths with the learned potential PET-MAD and D3(BJ) (99 atoms): 211 s on 4 vCPUs (AMD EPYC).", "r²SCAN+rVV10 relaxation, with the learned potential PET-MAD choosing the steps, 4 runs (97 to 99 atoms): 64 to 254 s each on 16 vCPUs (AMD EPYC).", "r²SCAN+rVV10 single point, with a search for lower electronic states, 7 runs (97 to 99 atoms): 109 to 144 s each on 16 vCPUs (AMD EPYC, Intel Xeon).", "r²SCAN+rVV10 relaxation of a molecule in the DFT code, with the learned potential PET-MAD choosing the steps (2 atoms): 11 s on 8 vCPUs (AMD EPYC).", "r²SCAN+rVV10 single point of a molecule in the DFT code, with a search for lower electronic states (2 atoms): 17 s on 8 vCPUs (AMD EPYC).", "r²SCAN+rVV10 search for saddles and their ends in the DFT code, with the learned potential PET-MAD choosing the steps (99 atoms): 1,008 s on 16 vCPUs (Intel Xeon).", "search for the lowest product with the learned potential PET-MAD and D3(BJ) (99 atoms): 408 s on 16 vCPUs (AMD EPYC).", "rev-vdW-DF2 single point of a molecule in the DFT code, with a search for lower electronic states (2 atoms): 9 s on 8 vCPUs (AMD EPYC).", "RPBE single point of a molecule in the DFT code, with a search for lower electronic states (2 atoms): 6 s on 8 vCPUs (AMD EPYC).", "HSE06-D3(BJ) single point of a molecule in the DFT code, with a search for lower electronic states (2 atoms): 12 s on 8 vCPUs (AMD EPYC).", "ωB97M-V single point of a molecule in the DFT code, with a search for lower electronic states (2 atoms): 30 s on 8 vCPUs (AMD EPYC).", "rev-vdW-DF2 single point, with a search for lower electronic states (97 atoms): 111 s on 16 vCPUs (Intel Xeon).", "RPBE single point, with a search for lower electronic states (97 atoms): 49 s on 16 vCPUs (AMD EPYC).", "HSE06-D3(BJ) single point, with a search for lower electronic states (97 atoms): 19 s on one H200.", "ωB97M-V single point, with a search for lower electronic states (97 atoms): 46 s on one H200.", "rev-vdW-DF2 single points on 3 structures in the DFT code, with a search for lower electronic states (99 atoms): 197 s on 16 vCPUs (AMD EPYC).", "RPBE single points on 3 structures in the DFT code, with a search for lower electronic states (99 atoms): 139 s on 16 vCPUs (AMD EPYC).", "HSE06-D3(BJ) single points on 3 structures in the DFT code, with a search for lower electronic states (99 atoms): 69 s on one H200.", "ωB97M-V single points on 3 structures in the DFT code, with a search for lower electronic states (99 atoms): 141 s on one H200.", "r²SCAN+rVV10 force constants by finite differences in the DFT code, 4 runs (97 to 99 atoms): 307 to 693 s each on 16 vCPUs (AMD EPYC).", "r²SCAN+rVV10 force constants by finite differences in the DFT code (2 atoms): 25 s on 8 vCPUs (AMD EPYC)."]}